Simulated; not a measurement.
{"formula": "K3Pu2HfSe6", "space_group": "C2/m", "property": "electric field gradients and quadrupole couplings", "method": {"name": "r²SCAN+rVV10", "program": "dft", "known_error": "In our tests on 74 crystals, none a known magnet or with a U, 83 quadrupole couplings lay typically 10% from the measured ones, but small ones can be far off, and in four salts with nearly degenerate d orbitals Fe's Mössbauer splittings were mostly 1.6 to 3 times too large."}, "notes": ["The gradients are for atoms at rest. Vzz is the tensor's principal value of largest size. A coupling is the size of eQVzz/h, for the isotope's tabulated quadrupole moment Q (Stone, IAEA, INDC(NDS)-0833, 2021). A site's number counts its element's sites in the structure's order.", "Spin–orbit coupling is left out, which can move the gradients at and beside Pu and Hf. In our tests it moved some heavy elements' by next to nothing, and Bi's in Bi₂Se₃ by over half.", "The gradients are those of the magnetic state, whose order, uneven filling of the orbitals or slight distortion can give a site a gradient or an asymmetry that the structure's symmetry forbids. Where it makes a site's atoms differ, the largest is given. An NQR line leaves out the hyperfine field of that order, which would split it.", "The remaining notes are on the crystal's structure and ground state.", "A partly filled 5f shell has several states in r²SCAN, and a calculation can end in one that is up to 0.1 eV per atom above the lowest, with another gap and another ranking of the magnetic orders. In our tests, r²SCAN's volumes for metals with moments on plutonium ran from 6% too small to 10% too large.", "The ground state's moments on plutonium are the spins alone, without the orbital moments that spin–orbit coupling brings. The real moments on plutonium, and their order, may be quite different, and in many such metals they vanish.", "DFT can miss strong correlation in the 5f bands of plutonium, so the real states at the Fermi level may be quite different.", "r²SCAN+rVV10 can give a metal moments that are too large, or that the real one lacks, and can choose the wrong order."], "caution": "Some of these results are doubtful; see the notes after them.", "values": {"sites": {"K1": {"Vzz_1e21_V_per_m2": -1.87, "asymmetry": 0.52, "Vzz_axis": "at 38° to its shortest bond (to Se)", "isotope": "39K", "quadrupole_coupling_size_MHz": 2.73, "highest_NQR_line_MHz": 1.42}, "K2": {"Vzz_1e21_V_per_m2": -1.6, "asymmetry": 0.03, "Vzz_axis": "along c", "isotope": "39K", "quadrupole_coupling_size_MHz": 2.33, "highest_NQR_line_MHz": 1.16}, "Pu": {"Vzz_1e21_V_per_m2": null}, "Hf": {"Vzz_1e21_V_per_m2": -2.05, "asymmetry": 0.51, "isotope": "177Hf", "quadrupole_coupling_size_MHz": 167, "highest_NQR_line_MHz": 34.8}, "Se1": {"Vzz_1e21_V_per_m2": 6.09, "asymmetry": 0.18}, "Se2": {"Vzz_1e21_V_per_m2": 5.4, "asymmetry": 0.05}}}, "structure": {"cell": {"a": 7.209, "b": 12.603, "c": 7.905, "beta": 107.99}, "sites": [["K", "2a", 0, 0, 0], ["K", "4g", 0, 0.3276, 0], ["Pu", "4h", 0, 0.1657, 0.5], ["Hf", "2d", 0, 0.5, 0.5], ["Se", "4i", 0.2598, 0, 0.7082], ["Se", "8j", 0.2231, 0.3457, 0.7062]], "relaxed_in": "r²SCAN+rVV10", "starting_structure": "a calculated one from the Alexandria database"}, "ground_state": {"method": "r²SCAN+rVV10", "program": "dft", "energy_above_hull_meV_per_atom": 7, "magnetic_order": "ferromagnetic", "kind_of_order_is_decided_in_this_method": false}, "notes_on_the_results": {"notes": ["In 10²¹ V/m², Vzz comes out as +12.4 (asymmetry 0.32) at Pu. That isn't given as a value, since the f shell may be partly filled, and this calculation can't be relied on for which of its orbitals are filled.", "At Hf, Se1 and Se2, a coarser mesh of k-points may change the gradient by up to a quarter, or by 0.04 × 10²¹ V/m² where it is small.", "The remaining notes are on the crystal's structure and ground state.", "The magnetic order is undecided, since the lowest states are too close to rank with confidence."]}, "run_times": {"this_property": ["r²SCAN+rVV10 single point with electric field gradients, 2 runs (12 atoms, spin-polarised): 2.0 min (294 k-points) and 4.7 min (525 k-points) on 16 vCPUs (Intel Xeon)."]}}